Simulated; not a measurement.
{"material": "amorphous Si₅₈Ca₃₇Al₅ oxynitride with 44% N", "nominal_atomic_percent": {"Al": 2.16, "Ca": 15.98, "N": 25.0, "O": 31.82, "Si": 25.05}, "how_its_cells_were_made": "The learned potential PET-MAD-S 1.6 cooled 6 melts of about 102 atoms (starting temperature 3900 to 4500 K) at 86 to 98 K/ps, with its pressure corrected to DFT's, to 45% of their starting temperature, and then to 300 K in a few ps. VASP, in r²SCAN+rVV10 without spin, then relaxed each glass's atoms and volume at 0 K. Springs kept the hot anions from pairing. So fast a quench leaves more disorder than a real glass has, and the composition may really crystallise or unmix.", "cell": "Number 3 of 6. One cell's values scatter about the glass's.", "atoms_in_the_cell": {"Al": 3, "Ca": 16, "N": 25, "O": 33, "Si": 25}, "structure": {"method": "A learned potential's quench, last relaxed in r²SCAN+rVV10 by our DFT code.", "cubic_cell_side_angstrom": 10.98, "positions_angstrom": {"Al": [[3.05, 1.89, 3.13], [0.15, 5.98, 7.64], [6.93, 1.66, 5.17]], "Ca": [[7.5, 5.85, 8.1], [9.74, 3.89, 5.76], [1.65, 4.28, 10.48], [8.93, 4.23, 1.36], [9.49, 8.89, 8.46], [0.08, 7.21, 1.72], [6.62, 4.68, 4.6], [3.21, 10.18, 10.11], [3.85, 0.36, 6.43], [2.37, 9.88, 3.6], [9.83, 10.93, 0.92], [4.08, 6.67, 7.11], [9.36, 1.14, 4.03], [4.96, 4.64, 1.23], [0.8, 1.33, 8.79], [6.86, 9.23, 5.66]], "N": [[5.96, 7.13, 1.66], [0.67, 8.19, 3.86], [6.96, 1.1, 0.54], [8.11, 3.48, 10.05], [3.66, 3.23, 8.06], [7.77, 7.88, 9.62], [7.21, 1.01, 8.79], [1.46, 10.15, 7.48], [2.8, 2.15, 10.51], [5.82, 9.88, 10.18], [4.39, 0.67, 8.67], [8.83, 6.91, 1.11], [6.99, 0.87, 3.4], [7.86, 0.44, 6.1], [1.1, 2.71, 6.74], [6.0, 9.41, 7.75], [0.24, 2.88, 4.03], [2.44, 6.2, 4.41], [2.61, 3.67, 2.91], [10.77, 6.31, 5.82], [2.9, 8.11, 8.9], [3.4, 4.12, 5.78], [5.45, 10.01, 1.89], [3.66, 8.15, 2.94], [9.93, 0.16, 7.93]], "O": [[3.9, 8.32, 0.34], [0.93, 0.27, 10.86], [5.73, 4.82, 7.0], [8.42, 7.71, 6.89], [10.85, 3.17, 9.65], [2.28, 0.71, 2.03], [0.17, 0.64, 5.43], [10.13, 8.81, 10.82], [1.68, 5.12, 7.9], [5.46, 2.84, 10.06], [4.55, 5.35, 3.55], [5.27, 7.13, 9.29], [5.03, 7.31, 5.23], [9.73, 5.05, 8.28], [2.05, 7.79, 6.33], [2.5, 1.3, 4.71], [4.87, 10.48, 4.59], [4.65, 1.51, 2.82], [6.71, 3.4, 1.93], [0.82, 2.64, 1.25], [5.43, 2.31, 5.96], [9.96, 10.11, 3.12], [8.94, 7.88, 4.34], [7.83, 5.54, 3.04], [8.24, 5.53, 5.79], [9.04, 2.63, 7.64], [10.27, 9.39, 5.83], [8.98, 2.0, 1.97], [3.37, 5.79, 10.66], [7.93, 9.56, 0.85], [0.34, 7.6, 8.28], [0.23, 4.95, 1.98], [8.01, 2.96, 4.8]], "Si": [[8.47, 1.0, 7.55], [7.33, 1.91, 2.04], [6.28, 8.51, 9.2], [6.54, 10.42, 0.62], [10.96, 10.59, 6.71], [7.02, 2.17, 10.09], [9.43, 3.54, 8.99], [8.62, 8.22, 0.07], [1.76, 1.42, 0.65], [3.76, 7.24, 10.07], [3.13, 4.68, 4.18], [10.2, 8.98, 4.22], [1.16, 7.09, 5.07], [0.88, 3.6, 2.63], [1.07, 2.01, 5.22], [5.46, 0.16, 3.21], [1.68, 8.49, 7.82], [7.49, 6.71, 2.06], [4.08, 2.19, 9.39], [5.89, 10.85, 8.71], [2.3, 3.79, 7.12], [4.02, 6.97, 4.02], [9.1, 6.87, 5.69], [4.75, 3.57, 6.74], [4.82, 8.38, 1.76]]}}, "density": {"method": "The volume that VASP's r²SCAN+rVV10 gave after the learned potential's quench.", "known_error": "It was 4% from the measured density (root mean square) in 45 oxide glasses and dense films.", "g_per_cm3": 2.89}, "thermal_conductivity": {"method": "Calculated by the harmonic theory of Allen and Feldman, in r²SCAN+rVV10 without spin, by our plane-wave PAW DFT code. That relaxed the cell's atoms again at its volume, to 0.003 eV/Å, and found its force constants by perturbation theory, at 500 eV and Γ. They were interpolated to 4×4×4 wavevectors, with the long-ranged forces of the Born charges. A mode's diffusivity sums its couplings to the others by the heat flux, and we gave that sum's delta function a Gaussian's standard deviation of 1.4 meV, which is four spacings of the lower half of the modes. The modes have Bose–Einstein statistics, and the structure is frozen at every temperature. Anharmonicity, the long free paths of sound waves, any electrons' heat and a film's interfaces are left out.", "known_error": "It usually reads low, and it failed its check on films. For about 55 bulk oxide glasses at room temperature, it gave a median 0.8 of the measured value, and 0.65 to 1.1 for eight in ten. About a quarter of those were measured as diffusivities, which we multiplied by our own heat capacities. For 19 oxide and nitride films the median was 0.8 too, but that range was 0.5 to 1.6, and it predicted the changes between one laboratory's films no better than assuming none. In–Zn and In–Ga–Zn oxides read 0.45 to 0.75, and no oxide of Hf or Zr could be checked. Other temperatures are nearly unchecked, and the cold values can be much lower still, as Si₃N₄'s was at 100 K.", "at_300_k_w_per_m_k": 0.901, "along_x_y_and_z_at_300_k_w_per_m_k": [0.883, 0.923, 0.897], "by_temperature_w_per_m_k": {"100 K": 0.443, "150 K": 0.626, "200 K": 0.75, "250 K": 0.837, "300 K": 0.901, "400 K": 0.985, "500 K": 1.04, "600 K": 1.07}}, "dielectric_response": {"method": "Perturbation theory in r²SCAN+rVV10 by our DFT code, on a shifted 2×2×2 mesh, with the ions' part from the harmonic modes at Γ. One soft mode can dominate that part in a cell.", "known_error": "These weren't themselves checked against measurements. In 356 oxide cells both constants were a median 2% above those of a method in VASP, whose static constant erred by about 25% against measured oxides. That one was 1.6 to 1.8 times too high for five of nine films with much La or Zr, and only 0.4 to 0.6 of the four highest measured constants, those of Nb₂O₅, SrTa₂O₆, LaLuO₃ and a bismuth borate.", "electronic_dielectric_constant": 3.25, "static_dielectric_constant": 10.5, "mean_born_charges_e": {"Al": 2.62, "Ca": 2.4, "N": -2.27, "O": -1.96, "Si": 3.01}}, "run_times": ["r²SCAN+rVV10 relaxation, perturbation theory with a field and Allen–Feldman sums in our DFT code (102 atoms): 391 s on 16 vCPUs (AMD EPYC)."]}